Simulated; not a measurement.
{"series": "Responses to fields and strains: Hf0.5Zr0.5O2 with 2 Ge on cation sites, in a cell of 32 formula units, as a (111) film", "what_changes": "the strain", "about": "These values are gathered from the members' own records, and the series may have further members that aren't given here. A pair of members is compared in the methods that have both. The methods disagree on it if two put it in opposite orders, each by more than any stated margin, and it's otherwise too close to tell if one is within that margin. Signs are counted likewise. A percentage is null where the mean size is within the margin. Agreement between methods doesn't show that they're right.", "quantities": [{"quantity": "the polar phase's static permittivity normal to the film", "methods_and_checks": ["DFT, for one domain at 0 K, from structures that the learned potential PET-MAD proposed. Each functional has its own relaxations. Against measurements, the static permittivity of stress-free cells in r²SCAN+rVV10 had errors of −31 to +145% (8 values) in HfO2 and its alloys and −11 to +27% (6 values) in ZrO2 and its alloys."], "agreement": {"margin": 0.3, "all methods": {"on_each_pair's_order": {"agree": 7, "disagree": 0, "too_close_to_tell": 3}}, "r²SCAN against r²SCAN+rVV10": {"on_each_pair's_order": {"agree": 8, "disagree": 0, "too_close_to_tell": 2}, "mean_difference": 1.58, "mean_absolute_difference_as_percent_of_the_mean_size": 6.0}, "PBEsol against r²SCAN+rVV10": {"on_each_pair's_order": {"agree": 8, "disagree": 0, "too_close_to_tell": 2}, "mean_difference": 1.16, "mean_absolute_difference_as_percent_of_the_mean_size": 4.4}, "LDA against r²SCAN+rVV10": {"on_each_pair's_order": {"agree": 7, "disagree": 0, "too_close_to_tell": 3}, "mean_difference": -1.08, "mean_absolute_difference_as_percent_of_the_mean_size": 4.1}}}, {"quantity": "the polar phase's e33, in C/m²", "methods_and_checks": ["DFT, for one domain at 0 K, from structures that the learned potential PET-MAD proposed. Each functional has its own relaxations. Signs are for an axis along the polarisation, as counted from the fluorite structure. This quantity wasn't checked against measurements in HfO2 or ZrO2."], "agreement": {"margin": 0.015, "all methods": {"on_each_pair's_order": {"agree": 6, "disagree": 4}}, "r²SCAN against r²SCAN+rVV10": {"on_each_pair's_order": {"agree": 8, "disagree": 2}, "mean_difference": -0.25, "mean_absolute_difference_as_percent_of_the_mean_size": 18.7}, "PBEsol against r²SCAN+rVV10": {"on_each_pair's_order": {"agree": 10, "disagree": 0}, "mean_difference": 0.118, "mean_absolute_difference_as_percent_of_the_mean_size": 5.6}, "LDA against r²SCAN+rVV10": {"on_each_pair's_order": {"agree": 8, "disagree": 2}, "mean_difference": 0.08, "mean_absolute_difference_as_percent_of_the_mean_size": 5.7}}}, {"quantity": "the polar phase's d33 with its plane clamped, in pm/V", "methods_and_checks": ["DFT, for one domain at 0 K, from structures that the learned potential PET-MAD proposed. Each functional has its own relaxations. Signs are for an axis along the polarisation, as counted from the fluorite structure. This quantity wasn't checked against measurements in HfO2 or ZrO2."], "agreement": {"margin": 0.05, "all methods": {"on_each_pair's_order": {"agree": 10, "disagree": 0}}, "r²SCAN against r²SCAN+rVV10": {"on_each_pair's_order": {"agree": 10, "disagree": 0}, "mean_difference": -1.29, "mean_absolute_difference_as_percent_of_the_mean_size": 28.0}, "PBEsol against r²SCAN+rVV10": {"on_each_pair's_order": {"agree": 10, "disagree": 0}, "mean_difference": 0.284, "mean_absolute_difference_as_percent_of_the_mean_size": 6.2}, "LDA against r²SCAN+rVV10": {"on_each_pair's_order": {"agree": 10, "disagree": 0}, "mean_difference": 2.14, "mean_absolute_difference_as_percent_of_the_mean_size": 46.7}}}, {"quantity": "the tetragonal phase's static permittivity normal to the film, with its fourfold axis at about 55° to the film's normal", "methods_and_checks": ["DFT, for one domain at 0 K, from structures that the learned potential PET-MAD proposed. Each functional has its own relaxations. Against measurements, the static permittivity of stress-free cells in r²SCAN+rVV10 had errors of −31 to +145% (8 values) in HfO2 and its alloys and −11 to +27% (6 values) in ZrO2 and its alloys."], "agreement": {"margin": 0.4, "all methods": {"on_each_pair's_order": {"agree": 11, "disagree": 7, "too_close_to_tell": 3}}, "r²SCAN against r²SCAN+rVV10": {"on_each_pair's_order": {"agree": 17, "disagree": 2, "too_close_to_tell": 2}, "mean_difference": -1.31, "mean_absolute_difference_as_percent_of_the_mean_size": 9.2}, "PBEsol against r²SCAN+rVV10": {"on_each_pair's_order": {"agree": 20, "disagree": 0, "too_close_to_tell": 1}, "mean_difference": 1.06, "mean_absolute_difference_as_percent_of_the_mean_size": 5.5}, "LDA against r²SCAN+rVV10": {"on_each_pair's_order": {"agree": 14, "disagree": 4, "too_close_to_tell": 3}, "mean_difference": -0.129, "mean_absolute_difference_as_percent_of_the_mean_size": 12.6}}}, {"quantity": "the monoclinic phase's static permittivity normal to the film, with its long axis (when stress-free) at about 55° to the film's normal, its twofold axis at about 55° to the film's normal and the normal within its acute angle"}, {"quantity": "the monoclinic phase's static permittivity normal to the film, with its long axis (when stress-free) at about 55° to the film's normal, its twofold axis at about 55° to the film's normal and the normal within its obtuse angle"}]}